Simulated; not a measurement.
{"formula": "SrGe3", "space_group": "I4/mmm", "property": "Bader charges", "method": {"name": "r²SCAN, with Bader's analysis of the density", "program": "our DFT code", "known_error": "In our tests on over 100 crystals, our DFT code's and VASP's mean charges of an element differed by 0.01 e in the median, and by about 0.3 e at most, in perchlorates, where our DFT code's match a calculation with all the electrons."}, "notes": ["Sites are numbered by element in the order of the structure's list, and are given only where an element's atoms differ by 0.05 e or more.", "A Bader charge is not an oxidation state: in a salt it's usually smaller, and in an alloy it also counts how the atoms share the space.", "Our own script averages the atoms' charges, and gives any maximum of the density on a bond between two like atoms of a non-metal or metalloid to those atoms.", "Electrons between the atoms, as in an electride, count as an atom's unless the density has a maximum there.", "The remaining notes are on the crystal's structure and ground state.", "A real form can lie above another if it is made at high pressure or temperature. DFT can also misrank two forms, as r²SCAN puts rutile above anatase, and hcp Co above bcc."], "caution": "The crystal's structure or ground state is in some doubt; see the notes after the results.", "values": {"mean_charges_e": {"Sr": 1.36, "Ge": -0.45}, "charges_of_unlike_sites_e": {"Ge1": -0.5, "Ge2": -0.43}, "mean_basin_volumes_Å3": {"Sr": 19.6, "Ge": 23.9}}, "structure": {"cell": {"a": 7.761, "c": 12.101}, "sites": [["Sr", "4d", 0, 0.5, 0.25], ["Sr", "4e", 0, 0, 0.1719], ["Ge", "8i", 0.3383, 0, 0], ["Ge", "16m", 0.1819, 0.1819, 0.3957]], "relaxed_in": "r²SCAN", "starting_structure": "a calculated one from the Materials Project"}, "ground_state": {"method": "r²SCAN", "program": "our DFT code", "energy_above_hull_meV_per_atom": 144, "magnetic_order": "none"}, "notes_on_the_results": {"notes": ["The remaining notes are on the crystal's structure and ground state.", "Another structure of this formula, one built by analogy with a form of BaGe₃, in space group P6_3/mmc, lies 11 meV per atom below the crystal."]}, "run_times": {"this_property": ["Our DFT code, r²SCAN single point with Bader charges (16 atoms, 245 k-points): 32 s on 4 vCPUs (AMD EPYC)."]}}